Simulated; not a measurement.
{"formula": "MgSn(BO3)2", "space_group": "R-3", "property": "point defect", "of": {"defect": "interstitial O"}, "method": {"name": "r²SCAN supercell at one k-point, searched from several starting structures in PBEsol, corrected for its size, and set against HSE06's band edges", "program": "VASP 6.6.1, with our DFT code for the band edges and the permittivity, and pydefect 0.10.1 for the correction", "known_error": "This sort of defect wasn't checked systematically, but donors' levels deeper than 0.1 eV were 0.4 eV from measured ones on average, and anion vacancies' 0.6 eV; formation energies were 0.5 eV off for Schottky and Frenkel pairs, nearly all in halides, and a like calculation of neutral oxygen vacancies was 0.8 eV off."}, "notes": ["Charges from +2 to −2 were calculated, in a supercell of 110 atoms whose images lie 10.3 Å apart. There, at one mean-value k-point, away from Γ, VASP relaxed 16 defect structures with PBEsol, and then, with r²SCAN, the best at each charge that the defect held. A relaxation stops, often at its first step in the second functional, once it is predicted to gain under 4 meV more in the first or 8 meV in the second, and that gain is counted. One that runs out of steps may have up to 50 meV left. The size correction (after Kumagai and Oba) uses a static permittivity of 7.4 to 8.4 by axis.", "The remaining notes are on the crystal's structure and ground state.", "The gap in r²SCAN is typically 20 to 30% too narrow, by our tests."], "caution": "Some of these results are doubtful; see the notes after them.", "structure": {"cell": {"a": 4.715, "c": 14.937}, "sites": [["Mg", "3a", 0, 0, 0], ["Sn", "3b", 0, 0, 0.5], ["B", "6c", 0, 0, 0.248], ["O", "18f", 0.0024, 0.2932, 0.2485]], "relaxed_in": "r²SCAN", "starting_structure": "a calculated one from the Materials Project"}, "values": {"host_band_gap_eV": 5.84, "stable_charges": [2, 1, 0, -2], "further_charges_may_be_stable": true, "transition_levels": [{"charges": "+2/+1", "above_valence_band_eV": 0.14, "below_conduction_band_eV": 5.7}, {"charges": "+1/0", "above_valence_band_eV": 1.02, "below_conduction_band_eV": 4.82}, {"charges": "0/-2", "above_valence_band_eV": 3.63, "below_conduction_band_eV": 2.21}], "formation_energy_with_fermi_level_at_valence_band_top_eV": {"+2": 2.73, "+1": 2.88, "0": 3.9, "-1": 7.6, "-2": 11.16}, "formation_energy_with_fermi_level_in_mid_gap_eV": 3.9, "growth_for_these_energies": {"favours_the_defect": "most", "chemical_potentials_from_elements_at_0_K_eV": {"O": -1.1}, "in_equilibrium_with": ["O₂ gas at 1000 K and 1 bar"]}, "opposite_growth": {"chemical_potentials_from_elements_at_0_K_eV": {"O": -2.91}, "in_equilibrium_with": ["elemental Sn", "solid Mg₂B₂O₅ from the Materials Project", "solid MgB₄O₇ from the Materials Project"], "adds_to_formation_energy_eV": 1.81}, "unpaired_electrons": {"+2": 0, "+1": 1, "0": 0, "-2": 0}, "capture_of_a_carrier": {"charge_before": -2, "captures": "hole", "zero_phonon_line_eV": 3.56, "relaxation_energy_eV": 1.26, "mean_phonon_energy_meV": 71, "huang_rhys_factor": 17.8, "classical_barrier_to_nonradiative_capture_eV": 1.06, "emission_peak_if_radiative_eV": 2.31, "emission_width_at_300_K_eV": 0.75}}, "ground_state": {"method": "r²SCAN", "program": "our DFT code", "energy_above_hull_meV_per_atom": 0, "magnetic_order": "none"}, "notes_on_the_results": {"notes": ["Aligned by the mean electrostatic potential, HSE06's valence-band top lies 0.89 eV below r²SCAN's, and its conduction-band bottom 0.25 eV above r²SCAN's, whose gap is 4.70 eV with the supercell's settings. These values leave out spin–orbit coupling, which hardly changes the ground state's gap. Unless it is said below, a deep level stays put while those edges move, so its depth changes by that edge's shift.", "The level (0/−2) takes more than one electron at once, but there the charge −1 lies 0.07 eV higher, so near that a negative U isn't shown.", "At a charge of −2, it has 1 B at 1.40 Å, 1 Sn at 2.06 Å and 1 Mg at 2.08 Å. At a charge of 0, it has 1 B at 1.50 Å, 1 O at 1.50 Å and 1 Mg at 2.03 Å. At a charge of +1, with one unpaired electron and 70% of the atoms' spin on three O, it has 1 O at 1.43 Å and 1 B at 1.54 Å. At a charge of +2, it has 1 O at 1.34 Å and 1 B at 1.48 Å.", "From its element at 0 K, whatever else that would form, it costs 1.10 eV less.", "At a charge of −2 the defect can capture a hole from the valence-band top, which frees 3.56 eV. The atoms then move, by 2.8 amu^½ Å in mass-weighted distance, and give 1.26 eV to phonons, so the emission peaks at 2.31 eV. Of that relaxation, 0.35 eV is the correction for the cell's size, mostly for the ions' polarisation beyond it. The motion and its forces are only those within the cell. By the forces that set off that motion, the phonons' mean energy is 71 meV, and so the Huang–Rhys factor is 18. That makes the band 0.70 eV wide at half its height in the cold, and 0.75 eV at 300 K. The two states' parabolas cross 1.1 eV up, which is the classical barrier to capture without light. Any error in HSE06's gap passes into these energies. This capture is at the level (−1/−2), 3.56 eV above the valence-band top and 2.28 eV below the conduction-band bottom. That isn't among the levels above, since the state at a charge of −1 misses being stable by 0.07 eV where it comes nearest. In that state, with one unpaired electron and 59% of the atoms' spin on one O, it has 1 B at 1.47 Å, 1 Mg at 2.13 Å and 1 Sn at 2.16 Å. Stiff modes rule the phonons' mean energy, so the Huang–Rhys factor is a lower bound. The hole is taken from its band's edge, though by this method it first traps itself in this crystal, by 0.70 eV, which would lower the zero-phonon line by as much. In our tests in GaN, this method's emission peaks were 0.15 to 0.9 eV too low.", "That near the valence-band top, and at so high a charge, (+2/+1) may not lie in the gap at all, given the error of the correction for the cell's size.", "O₂ is taken as no richer than at 1000 K and 1 bar, and all else is at 0 K. With the Fermi level less than 0.26 eV below the conduction-band bottom its energy is below zero, so it would form until it had pushed the Fermi level back.", "The level (+2/+1) lies inside r²SCAN's own valence band, and would leave the gap if it moved with that edge to HSE06's. By this method, the last hole at a charge of +2 is bound hardly more deeply, if at all, than one that traps itself in the perfect crystal, which gains 0.70 eV with its self-interaction avoided. So it may belong or pass to the host, and that charge may not be stable. Each charge's spin was chosen at a k-point that splits degenerate levels, and in PBEsol unless another came close there, so a higher one may be the true one. Only its likeliest places were calculated, so a lower one may have been missed. Only the nearest neighbours are listed, so longer bonds may be left out. HSE06 often makes so wide a gap too narrow, by a few tenths of an eV or, in the widest, by over 2 eV, so levels may lie further from one edge or both than is given, and one just inside the true gap may be missed. The edges' error also passes into the formation energies of charged states, and of those with a shallow or localised carrier."]}, "run_times": {"this_property": ["Our DFT code, r²SCAN single point (10 atoms, 100 k-points): 6 s on 4 vCPUs (AMD EPYC).", "Our DFT code, HSE06 single point with band energies (10 atoms, 4×4×4 k-mesh, bands at 1 k-point): 15 s on 16 vCPUs (AMD EPYC).", "Our DFT code, r²SCAN single point with band energies (10 atoms, 200 k-points, bands at 4 k-points): 8 s on 4 vCPUs (AMD EPYC).", "Our DFT code, r²SCAN DFPT Γ-point phonons, permittivity and Born charges with their ground state (10 atoms, 100 k-points, further k-points of its own for the field's response): 16 s on 16 vCPUs (AMD EPYC).", "pydefect, finite-size charge corrections, 17 runs: 2 to 3 s each on 4 vCPUs, summing to 36 s.", "Its runs, timed or not, include those on the perfect crystal, and any on an element, but not those behind its hull of competing phases."]}}